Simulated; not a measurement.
{"formula": "CsLuFeO3", "space_group": "Cmcm", "property": "effective masses", "method": {"name": "r²SCAN+U without spin–orbit coupling or phonons, as the bare bands' conductivity masses, averaged over each edge's carriers at 300 K", "program": "The DFT code and BoltzTraP2 26.3.1", "known_error": "We have no test on magnets, whose masses depend strongly on the functional and the U."}, "notes": ["A carrier's mass is the harmonic mean over directions.", "The distance to the next band is the least at one k-point, among the states within 0.1 eV of the edge.", "r²SCAN puts lutetium's filled 4f level too high, so it may form the valence top here or mix into it, where a real crystal's doesn't.", "The moments are held in their order, which a real crystal may have lost at 300 K. Another order, even of nearly the same energy, can halve or double a heavy mass.", "Values are capped at 50 mₑ. A heavier mass is only rough, and the interpolation's noise can make it far too light.", "These masses can depend strongly on the U, and with the same U two codes differed by a quarter in one of our tests. Real carriers in such a crystal may hop as small polarons, which are left out.", "The remaining notes are on the crystal's structure and ground state.", "In our tests on oxides, the gap in r²SCAN with a U missed measured ones by 0.5 eV on average, and was about as often too wide as too narrow.", "r²SCAN+U can choose the wrong magnetic order, or give one to a crystal that really has none."], "caution": "The crystal's structure or ground state is in some doubt; see the notes after the results.", "values": {"electron_mass_mₑ": 0.92, "electron_masses_by_direction_mₑ": {"along b": 0.84, "along c": 0.88, "along a": 1.1}, "electron_density_of_states_mass_mₑ": 0.77, "effective_density_of_conduction_states_at_300_K_per_cm3": 1.7e+19, "distance_to_the_next_conduction_band_of_its_spin_eV": 0.15, "hole_mass_mₑ": 2.8, "hole_masses_by_direction_mₑ": {"along c": 1.6, "along a": 2.2, "along b": "over 50"}, "hole_density_of_states_mass_mₑ": 4.8, "effective_density_of_valence_states_at_300_K_per_cm3": 2.6e+20, "distance_to_the_next_valence_band_of_its_spin_eV": 0.35}, "structure": {"cell": {"a": 3.516, "b": 13.501, "c": 8.985}, "sites": [["Cs", "4c", 0, 0.2708, 0.25], ["Lu", "4a", 0, 0, 0], ["Fe", "4c", 0, 0.5398, 0.25], ["O", "4c", 0, 0.9632, 0.25], ["O", "8f", 0, 0.4001, 0.5511]], "relaxed_in": "r²SCAN+U (U = 2.5 eV on Fe)", "starting_structure": "a calculated one from the Open Quantum Materials Database"}, "ground_state": {"method": "r²SCAN+U", "program": "dft", "energy_above_hull_meV_per_atom": 180, "magnetic_order": "antiferromagnetic"}, "notes_on_the_results": {"notes": ["Holes: 1.63 mₑ along c, 2.18 along a and 820 along b, with a harmonic mean of 2.80. Their density-of-states mass, with all bands and valleys, is 4.80 mₑ. At the edge's own wavevector, the next band of its spin lies 0.58 eV lower. Among the states within 0.1 eV of the edge, that vertical distance falls to about 0.35 eV.", "The magnetic cell is twice as large as the crystal's primitive cell. That folds the bands, so the next band can be the same one, brought from another wavevector.", "The remaining notes are on the crystal's structure and ground state.", "Started from a learned potential's guess instead, DFT relaxes the crystal into another form, with space group Cmcm and 18.13 Å³ per atom, which is 61 meV per atom lower, and which the energy above the hull doesn't count."]}, "run_times": {"this_property": ["r²SCAN+U single point with band energies, 6 runs (24 atoms, 108 k-points, spin-polarised): from 29 s (bands at 1 k-point) to 3.3 min (bands at 274 k-points) on 16 vCPUs (Intel Xeon), summing to 12 min.", "BoltzTraP2, band interpolation and Boltzmann transport (24 atoms, 12 bands, 551 irreducible k-points): 5 s on 4 vCPUs (Intel Xeon).", "Together these used 3.3 vCPU-hours."]}}